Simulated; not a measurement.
{"formula": "HgCd3S4", "space_group": "P-43m", "property": "point defect", "of": {"defect": "S on Hg's site"}, "method": {"name": "r²SCAN+rVV10 supercell at one k-point, searched from several starting structures in PBEsol, corrected for its size, and set against HSE06's band edges", "program": "VASP 6.6.1, with our DFT code for the band edges and the permittivity, and pydefect 0.10.1 for the correction", "known_error": "This sort of defect wasn't checked systematically, but donors' levels deeper than 0.1 eV were 0.4 eV from measured ones on average, and anion vacancies' 0.6 eV; formation energies were 0.5 eV off for Schottky and Frenkel pairs, nearly all in halides, and a like calculation of neutral oxygen vacancies was 0.8 eV off."}, "notes": ["Charges from +4 to −2 were calculated, in a supercell of 48 atoms whose images lie 10.2 Å apart. There, at one mean-value k-point, away from Γ, VASP relaxed 25 defect structures with PBEsol, and then, with r²SCAN+rVV10, the best at each charge that the defect held. A relaxation stops, often at its first step in the second functional, once it is predicted to gain under 4 meV more in the first or 8 meV in the second, and that gain is counted. One that runs out of steps may have up to 50 meV left. The size correction (after Kumagai and Oba) uses a static permittivity of 11.4.", "The remaining notes are on the crystal's structure and ground state.", "Without spin–orbit coupling, a narrow gap in r²SCAN+rVV10 of a compound of Sb, Te, Hg or Tl can be too wide as well as too narrow."], "caution": "Some of these results are doubtful; see the notes after them.", "structure": {"cell": {"a": 5.861}, "sites": [["Hg", "1a", 0, 0, 0], ["Cd", "3c", 0, 0.5, 0.5], ["S", "4e", 0.2518, 0.2518, 0.2518]], "relaxed_in": "r²SCAN+rVV10", "starting_structure": "a calculated one from the Alexandria database"}, "values": {"host_band_gap_eV": 1.66, "stable_charges": [2, 1, 0, -1, -2], "transition_levels": [{"charges": "+2/+1", "above_valence_band_eV": 0.15, "below_conduction_band_eV": 1.51}, {"charges": "+1/0", "above_valence_band_eV": 0.61, "below_conduction_band_eV": 1.05}, {"charges": "0/-1", "above_valence_band_eV": 1.53, "below_conduction_band_eV": 0.13}, {"charges": "-1/-2", "above_valence_band_eV": 1.57, "below_conduction_band_eV": 0.09}], "formation_energy_with_fermi_level_at_valence_band_top_eV": {"+3": 1.58, "+2": 1.29, "+1": 1.44, "0": 2.06, "-1": 3.59, "-2": 5.16}, "formation_energy_with_fermi_level_in_mid_gap_eV": 2.06, "growth_for_these_energies": {"favours_the_defect": "most", "chemical_potentials_from_elements_at_0_K_eV": {"S": 0.0, "Hg": -0.48}, "in_equilibrium_with": ["the phases into which the crystal would decompose, in its place", "elemental S", "solid HgS from the Materials Project"]}, "opposite_growth": {"chemical_potentials_from_elements_at_0_K_eV": {"S": -0.48, "Hg": 0.0}, "in_equilibrium_with": ["the phases into which the crystal would decompose, in its place", "elemental Hg", "solid HgS from the Materials Project"], "adds_to_formation_energy_eV": 0.97}, "unpaired_electrons": {"+2": 0, "+1": 1, "0": 0, "-1": 1, "-2": 0}, "capture_of_a_carrier": {"charge_before": 1, "captures": "electron", "zero_phonon_line_eV": 1.05, "relaxation_energy_eV": 0.54, "mean_phonon_energy_meV": 20, "huang_rhys_factor": 27.7, "classical_barrier_to_nonradiative_capture_eV": 0.12, "emission_peak_if_radiative_eV": 0.51, "emission_width_at_300_K_eV": 0.4}}, "ground_state": {"method": "r²SCAN+rVV10", "program": "our DFT code", "energy_above_hull_meV_per_atom": 15, "magnetic_order": "none"}, "notes_on_the_results": {"notes": ["Aligned by the mean electrostatic potential, HSE06's valence-band top lies 0.36 eV below r²SCAN+rVV10's, and its conduction-band bottom 0.28 eV above r²SCAN+rVV10's, whose gap is 1.03 eV with the supercell's settings. These values leave out spin–orbit coupling, which hardly changes the ground state's gap. Unless it is said below, a deep level stays put while those edges move, so its depth changes by that edge's shift.", "At a charge of +2, it has 4 S at 2.04 to 2.72 Å, where Hg had 4 S at 2.56 Å. At a charge of +1, with one unpaired electron and 74% of the atoms' spin on three S, it has 2 S at 2.11 Å, where Hg had 4 S at 2.56 Å (of which 2 S are now 2.93 Å away), and lies 0.5 Å off the site. At a charge of 0, it has 3 S at 2.18 to 2.75 Å, where Hg had 4 S at 2.56 Å (of which 1 S is now 3.30 Å away), and lies 0.9 Å off the site. At a charge of −1, with one unpaired electron and 58% of the atoms' spin on one S, it has 1 S at 2.10 Å, where Hg had 4 S at 2.56 Å (of which 3 S are now 2.83 to 3.39 Å away), and lies 1.2 Å off the site. At a charge of −2, it has 1 S at 2.16 Å and 2 Cd at 2.61 Å, where Hg had 4 S at 2.56 Å (of which 3 S are now 3.09 to 3.65 Å away), and lies 1.9 Å off the site, and one S atom has moved 1.2 Å away from the defect's site.", "These energies put the crystal 15 meV per atom above its competing phases of other formulas, which is within the functional's error, so it is taken as level with them, which narrows the chemical potentials' range or fixes them.", "At a charge of +1 the defect can capture an electron from the conduction-band bottom, which frees 1.05 eV. The atoms then move, by 5.4 amu^½ Å in mass-weighted distance, and give 0.54 eV to phonons, so the emission peaks at 0.51 eV. Of that relaxation, 0.13 eV is the correction for the cell's size, mostly for the ions' polarisation beyond it. The motion and its forces are only those within the cell. By the forces that set off that motion, the phonons' mean energy is 20 meV, and so the Huang–Rhys factor is 28. That makes the band 0.24 eV wide at half its height in the cold, and 0.40 eV at 300 K. The two states' parabolas cross 0.12 eV up, which is the classical barrier to capture without light. Any error in HSE06's gap passes into these energies. Stiff modes rule the phonons' mean energy, so the Huang–Rhys factor is a lower bound. In our tests in GaN, this method's emission peaks were 0.15 to 0.9 eV too low.", "That near the valence-band top, and at so high a charge, (+2/+1) may not lie in the gap at all, given the error of the correction for the cell's size. That near the conduction-band bottom, and at so high a charge, (−1/−2) may not lie in the gap at all, given the error of the correction for the cell's size.", "With the Fermi level at the valence-band top, the formation energy is 2.43 eV at a charge of +4. By these runs that charge is never stable, and in a larger cell the defect may not keep it.", "At a charge of +3, where it isn't stable, the last carriers may be the band's own, which only so small a cell holds near the defect. The level (+2/+1) lies inside r²SCAN's own valence band, and would leave the gap if it moved with that edge to HSE06's. The level (0/−1) lies inside r²SCAN's own conduction band, and would leave the gap if it moved with that edge to HSE06's. The level (−1/−2) lies inside r²SCAN's own conduction band, and would leave the gap if it moved with that edge to HSE06's. The charge −1 is stable by only 0.02 eV, which is within this method's error, so it may not be stable at all. Only the nearest neighbours are listed, so longer bonds may be left out."]}, "run_times": {"this_property": ["Our DFT code, r²SCAN single point, 2 runs (8 atoms): 5 s (54 k-points) and 10 s (256 k-points) on 4 vCPUs (AMD EPYC).", "Our DFT code, r²SCAN single point with band energies, 3 runs (8 atoms): from 6 s (5×5×5 k-mesh, bands at 4 k-points) to 8 s (54 k-points, bands at 19 k-points) on 4 vCPUs (AMD EPYC), summing to 21 s.", "Our DFT code, HSE06 single point (8 atoms, 5×5×5 k-mesh): 24 s on 16 vCPUs (AMD EPYC).", "Our DFT code, r²SCAN DFPT Γ-point phonons, permittivity and Born charges with their ground state (8 atoms, 108 k-points, 500-point k-mesh for the density and further k-points of its own for the field's response): 48 s on 16 vCPUs (AMD EPYC).", "pydefect, finite-size charge corrections, 27 runs: 2 to 3 s each on 4 vCPUs, summing to 55 s.", "Its runs, timed or not, include those on the perfect crystal, and any on an element, but not those behind its hull of competing phases."]}}